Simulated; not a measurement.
{"series": "Ions by the loss of F from ReOFₙ, in the gas", "what_changes": "the number of F ligands, n", "about": "These values are gathered from the members' own records, and the series may have further members that aren't given here. A pair of members is compared in the methods that have both. The methods disagree on it if two put it in opposite orders, each by more than any stated margin, and it's otherwise too close to tell if one is within that margin. Signs are counted likewise. A percentage is null where the mean size is within the margin. Agreement between methods doesn't show that they're right.", "quantities": [{"quantity": "the threshold at 0 K of dissociative attachment, with the electron on what is lost, in eV", "methods_and_checks": ["A threshold is the least energy that an electron has to bring for the parts at rest, with no barrier or resonance calculated, and a negative one means that the step gives out energy. Single points in PySCF, in a triple-zeta basis with diffuse functions (quadruple zeta for CCSD(T)), on ωB97X-D3(BJ) structures, with a shared spin–orbit shift and, unless the value is vertical, zero-point energy. A member may never have been made. Each ion has the lowest form that any start reached. Other isomers weren't searched for, and may lie lower. Thresholds of attachment aren't checked against measurements."], "members": [{"member": "e⁻ + ReOF → ReO + F⁻", "note": "The methods disagree on the spin of ReO: the doublet is lower in r²SCAN-D4, by up to 0.04 eV. The relaxed ReO is taken as the quartet in every method. The methods disagree on the spin of ReO: the sextet is lower in PBE0-D3(BJ) and r²SCAN-D4, by up to 0.15 eV. The relaxed ReO is taken as the quartet in every method. Its own record has more doubts."}, {"member": "e⁻ + ReOF2 → ReOF + F⁻", "ωB97M-V": 2.11, "PBE0-D3(BJ)": 2.17, "r²SCAN-D4": 2.32, "B2GP-PLYP-D3(BJ)": 2.14, "CCSD(T)": 2.06}, {"member": "e⁻ + ReOF3 → ReOF2 + F⁻", "ωB97M-V": 0.7, "PBE0-D3(BJ)": 0.89, "r²SCAN-D4": 1.06, "B2GP-PLYP-D3(BJ)": 0.68, "CCSD(T)": 0.64}, {"member": "e⁻ + ReOF4 → ReOF3 + F⁻", "ωB97M-V": 1.29, "PBE0-D3(BJ)": 1.42, "r²SCAN-D4": 1.67, "B2GP-PLYP-D3(BJ)": 1.4, "CCSD(T)": 1.34}, {"member": "e⁻ + ReOF5 → ReOF4 + F⁻", "ωB97M-V": -0.76, "PBE0-D3(BJ)": -0.54, "r²SCAN-D4": -0.06, "B2GP-PLYP-D3(BJ)": -0.46, "CCSD(T)": -0.58}]}, {"quantity": "the threshold at 0 K of dissociative ionisation, in eV", "methods_and_checks": ["A threshold is the least energy that an electron has to bring for the parts at rest, with no barrier or resonance calculated, and a negative one means that the step gives out energy. Single points in PySCF, in a triple-zeta basis with diffuse functions (quadruple zeta for CCSD(T)), on ωB97X-D3(BJ) structures, with a shared spin–orbit shift and, unless the value is vertical, zero-point energy. A member may never have been made. Each ion has the lowest form that any start reached. Other isomers weren't searched for, and may lie lower. The check that follows covers only the members that are marked as within it. On 16 measured thresholds of dissociative ionisation (of halomethanes, three hydrides and three carbonyls), ωB97M-V is off by a mean of 0.25 eV (2.1%), which passes the limit of 3% that was set beforehand, as do its trends."], "members": [{"member": "e⁻ + ReOF → ReO⁺ + F + 2 e⁻", "note": "The methods disagree on the spin of ReO⁺: the triplet is lower in B2GP-PLYP-D3(BJ), by up to 0.37 eV. The relaxed ReO⁺ is taken as the quintet in every method. The methods disagree on the spin of ReO⁺: the singlet is lower in B2GP-PLYP-D3(BJ), by up to 0.14 eV. The relaxed ReO⁺ is taken as the quintet in every method.", "ωB97M-V": 14.51, "PBE0-D3(BJ)": 14.19, "r²SCAN-D4": 14.43, "B2GP-PLYP-D3(BJ)": 14.65, "CCSD(T)": 14.27}, {"member": "e⁻ + ReOF2 → ReOF⁺ + F + 2 e⁻", "ωB97M-V": 14.72, "PBE0-D3(BJ)": 14.46, "r²SCAN-D4": 14.64, "B2GP-PLYP-D3(BJ)": 14.7, "CCSD(T)": 14.52}, {"member": "e⁻ + ReOF3 → ReOF2⁺ + F + 2 e⁻", "note": "The methods disagree on the spin of ReOF2⁺: the singlet is lower in B2GP-PLYP-D3(BJ), by up to 0.04 eV. The relaxed ReOF2⁺ is taken as the triplet in every method.", "ωB97M-V": 13.74, "PBE0-D3(BJ)": 13.63, "r²SCAN-D4": 13.78, "B2GP-PLYP-D3(BJ)": 13.75, "CCSD(T)": 13.62}, {"member": "e⁻ + ReOF4 → ReOF3⁺ + F + 2 e⁻", "ωB97M-V": 14.38, "PBE0-D3(BJ)": 14.28, "r²SCAN-D4": 14.41, "B2GP-PLYP-D3(BJ)": 14.28, "CCSD(T)": 14.36}, {"member": "e⁻ + ReOF5 → ReOF4⁺ + F + 2 e⁻", "ωB97M-V": 13.23, "PBE0-D3(BJ)": 13.14, "r²SCAN-D4": 13.32, "B2GP-PLYP-D3(BJ)": 13.2, "CCSD(T)": 13.3}], "agreement": {"margin": 0.05, "all methods": {"on_each_member's_sign": {"agree": 5, "disagree": 0}, "on_each_pair's_order": {"agree": 8, "disagree": 1, "too_close_to_tell": 1}}, "PBE0-D3(BJ) against ωB97M-V": {"on_each_member's_sign": {"agree": 5, "disagree": 0}, "on_each_pair's_order": {"agree": 9, "disagree": 1}, "mean_difference": -0.176, "mean_absolute_difference_as_percent_of_the_mean_size": 1.2, "mean_absolute_difference_in_changes_between_members_as_percent_of_their_mean_size": 16.5}, "r²SCAN-D4 against ωB97M-V": {"on_each_member's_sign": {"agree": 5, "disagree": 0}, "on_each_pair's_order": {"agree": 9, "disagree": 0, "too_close_to_tell": 1}, "mean_difference": 0.0, "mean_absolute_difference_as_percent_of_the_mean_size": 0.5, "mean_absolute_difference_in_changes_between_members_as_percent_of_their_mean_size": 12.3}, "B2GP-PLYP-D3(BJ) against ωB97M-V": {"on_each_member's_sign": {"agree": 5, "disagree": 0}, "on_each_pair's_order": {"agree": 9, "disagree": 0, "too_close_to_tell": 1}, "mean_difference": 0.0, "mean_absolute_difference_as_percent_of_the_mean_size": 0.4, "mean_absolute_difference_in_changes_between_members_as_percent_of_their_mean_size": 13.9}, "CCSD(T) against ωB97M-V": {"on_each_member's_sign": {"agree": 5, "disagree": 0}, "on_each_pair's_order": {"agree": 9, "disagree": 1}, "mean_difference": -0.102, "mean_absolute_difference_as_percent_of_the_mean_size": 0.9, "mean_absolute_difference_in_changes_between_members_as_percent_of_their_mean_size": 21.3}}}, {"quantity": "the threshold at 0 K of dissociative attachment, with the electron on what remains, in eV", "methods_and_checks": ["A threshold is the least energy that an electron has to bring for the parts at rest, with no barrier or resonance calculated, and a negative one means that the step gives out energy. Single points in PySCF, in a triple-zeta basis with diffuse functions (quadruple zeta for CCSD(T)), on ωB97X-D3(BJ) structures, with a shared spin–orbit shift and, unless the value is vertical, zero-point energy. A member may never have been made. Each ion has the lowest form that any start reached. Other isomers weren't searched for, and may lie lower. Thresholds of attachment aren't checked against measurements."], "members": [{"member": "e⁻ + ReOF → ReO⁻ + F", "ωB97M-V": 4.28, "PBE0-D3(BJ)": 4.28, "r²SCAN-D4": 4.6, "B2GP-PLYP-D3(BJ)": 4.41, "CCSD(T)": 4.25}, {"member": "e⁻ + ReOF2 → ReOF⁻ + F", "ωB97M-V": 3.22, "PBE0-D3(BJ)": 3.25, "r²SCAN-D4": 3.53, "B2GP-PLYP-D3(BJ)": 3.21, "CCSD(T)": 3.08}, {"member": "e⁻ + ReOF3 → ReOF2⁻ + F", "note": "The methods disagree on the spin of ReOF2⁻: the singlet is lower in B2GP-PLYP-D3(BJ), by up to 0.06 eV. The relaxed ReOF2⁻ is taken as the triplet in every method.", "ωB97M-V": 2.36, "PBE0-D3(BJ)": 2.49, "r²SCAN-D4": 2.8, "B2GP-PLYP-D3(BJ)": 2.49, "CCSD(T)": 2.32}, {"member": "e⁻ + ReOF4 → ReOF3⁻ + F", "ωB97M-V": 1.6, "PBE0-D3(BJ)": 1.83, "r²SCAN-D4": 2.2, "B2GP-PLYP-D3(BJ)": 1.77, "CCSD(T)": 1.57}, {"member": "e⁻ + ReOF5 → ReOF4⁻ + F", "note": "CCSD(T) is unsure, since its triples move it by 0.83 eV for this value.", "ωB97M-V": -0.37, "PBE0-D3(BJ)": 0.05, "r²SCAN-D4": 0.92, "B2GP-PLYP-D3(BJ)": 0.19, "CCSD(T)": -0.12}], "agreement": {"margin": 0.05, "all methods": {"on_each_member's_sign": {"agree": 4, "disagree": 1}, "on_each_pair's_order": {"agree": 10, "disagree": 0}}, "PBE0-D3(BJ) against ωB97M-V": {"on_each_member's_sign": {"agree": 4, "disagree": 0, "too_close_to_tell": 1}, "on_each_pair's_order": {"agree": 10, "disagree": 0}, "mean_difference": 0.162, "mean_absolute_difference_as_percent_of_the_mean_size": 6.8, "mean_absolute_difference_in_changes_between_members_as_percent_of_their_mean_size": 9.5}, "r²SCAN-D4 against ωB97M-V": {"on_each_member's_sign": {"agree": 4, "disagree": 1}, "on_each_pair's_order": {"agree": 10, "disagree": 0}, "mean_difference": 0.592, "mean_absolute_difference_as_percent_of_the_mean_size": 25.0, "mean_absolute_difference_in_changes_between_members_as_percent_of_their_mean_size": 20.5}, "B2GP-PLYP-D3(BJ) against ωB97M-V": {"on_each_member's_sign": {"agree": 4, "disagree": 1}, "on_each_pair's_order": {"agree": 10, "disagree": 0}, "mean_difference": 0.196, "mean_absolute_difference_as_percent_of_the_mean_size": 8.5, "mean_absolute_difference_in_changes_between_members_as_percent_of_their_mean_size": 10.8}, "CCSD(T) against ωB97M-V": {"on_each_member's_sign": {"agree": 5, "disagree": 0}, "on_each_pair's_order": {"agree": 10, "disagree": 0}, "mean_difference": 0.002, "mean_absolute_difference_as_percent_of_the_mean_size": 4.1, "mean_absolute_difference_in_changes_between_members_as_percent_of_their_mean_size": 7.2}}}]}